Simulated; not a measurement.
{"formula": "ZnSe", "crystal": "ZnSe", "space_group": "F-43m", "property": "how much a point defect lowers the lattice thermal conductivity", "of": {"defect": "Si on Zn's site", "site": "4a (0, 0, 0)", "charge": 2, "unpaired_electrons": 0, "guest's_distance_from_that_site_in_r²SCAN_Å": 0.0, "masses_amu": {"Si": 28.1, "Zn": 65.4}, "1e20_per_cm3_as_percent_of_the_atoms": 0.23}, "series": ["Defects on Zn's site in ZnSe, at a charge of +2, as scatterers of heat", "Si on Zn's site in ZnSe, at each charge, as a scatterer of heat", "Si on Zn's site in different crystals, at a charge of +2, as a scatterer of heat"], "method": {"programs": "VASP 6.6.1 for the forces, phono3py 4.13 for three-phonon scattering and the Boltzmann equation, FourPhonon 1.3 for four-phonon scattering, and our own scripts for the sum over the three lowest branches, isotope scattering (by Tamura's formula), relaxations, force constants and T-matrix", "steps": ["The defect's spin and starting structure were taken from a separate search of ours in VASP, among several structures. By that search's energies in r²SCAN, set against HSE06's band edges, this is its stable charge for Fermi levels from 0 to 1.68 eV above the valence-band top, in a gap of 2.42 eV.", "It was relaxed in r²SCAN in supercells of 64 and 216 sites, and from r²SCAN's structure in HSE06 and in PBEsol in 64, each at that method's own lattice constants, in a uniform background charge. Since one k-point can distort a defect in the small supercell, r²SCAN relaxed it there with 4 symmetric ones, and the force that one alone then leaves was taken out of the other two methods' relaxations. Its distances and stretching constants are given for the large supercell in r²SCAN, and for the small one in the other two.", "In each of those, force constants were calculated for the guest and its first neighbours, and for any far-moved or spin-bearing atoms and their neighbours, by moves of ±0.02 Å, with symmetry used for equivalent atoms. In r²SCAN's small supercell that was done for the nearest 17 atoms, out to about the second neighbours, and every method takes the outer ones' part from there. HSE06 and PBEsol take the change from the small supercell to the large one from r²SCAN. Further out, to about 11 Å, the change in the force constants comes from the defect's strain and the pure crystal's third-order constants.", "Each phonon's rate of scattering is the T-matrix's, which holds to all orders for one defect in an endless crystal (after Mingo and others, 2010). It's averaged over the defect's orientations, multiplied by the concentration, and added to the phonon's other rates. A rate that is given for a frequency is a weighted mean over the phonons within about 12% of it, each scaled to it as the fourth power (or within about 20% and as the square, for the pure crystal's). So near a sharp resonance it can be far from the rate at that very frequency. Mass and bonds interfere, so their separate parts don't add up to the whole. A resonance here is a frequency at which one scattering channel's phase shift rises through an odd multiple of π/2, where that channel scatters as strongly as it can. It may be sharp or very broad, and is counted only if the shift goes on by at least 0.1π before it falls back. The shifts are found with the crystal's spectrum smoothed over about 0.2% of its highest frequency, so a resonance that needs a sharper feature of that spectrum, such as a flat band's edge, isn't counted. In 200 tests on coarser grids of frequencies and wavevectors, 96% gave the same result within 3%. In the others the lowest resonance moved by up to 60%, or was found on only one grid.", "The pure crystal was relaxed in each method, at 0 K and with no thermal expansion. HSE06's was relaxed in r²SCAN with the hybrid's change in the forces and stress added, as found in a supercell of 64 atoms.", "Its harmonic force constants come from moving each atom by ±0.02 Å, in r²SCAN in a supercell of 216 atoms. HSE06's and PBEsol's are those, plus the method's own difference from r²SCAN in 64 atoms. Each supercell has one k-point, away from Γ, and a cutoff of 420 eV. The dipoles' long-range part has VASP's Born charges in PBEsol, and the electronic permittivity in r²SCAN from our DFT code. It's multiplied by 1.04 in HSE06 and 0.86 in PBEsol, as fitted to their distant force constants.", "Its third- and fourth-order constants were fitted to the forces in small, randomly shaken supercells, in r²SCAN and in PBEsol. HSE06 has no fit of its own. It takes r²SCAN's, with the third order multiplied by 0.97, the ratio of the two methods' cubic forces in one shaken supercell.", "The conductivity is the lattice's alone, with three-phonon, four-phonon and natural isotope scattering, and is a mean over directions unless one is named. Relaxation times were summed over a mesh of 29,791 wavevectors, except in the three lowest branches, which our own script summed over 6,000 distinct ones that crowd towards Γ. There the three- and four-phonon rates are interpolated, with the three-phonon ones near Γ calculated on meshes two and four times as fine. For longer waves than were calculated, both are taken to fall as the square of the frequency. What the full solution of the Boltzmann equation adds to the relaxation times' result was taken from a mesh of 9,261 wavevectors, and the tunnelling between branches was added."], "known_error": "This method missed our pass mark against measurements at 300 K. For 11 impurities that give few free carriers, r²SCAN's added thermal resistivity is typically off by a factor of 1.6, either way, where the mark was 1.5. The worst three are off by 2.5 to 3, and the conductivity itself typically by 22%. Of 21 pairs of their samples that differ clearly, 15 are in the right order. A twelfth impurity gave no result. It's much worse for dopants that give free carriers. For five in Si, 3C-SiC and GaN, the measured added resistivity is typically four times r²SCAN's, and can be far more, probably because the carriers' own scattering is left out. So these values aren't those of a crystal with that many free carriers. The change in the force constants is cut off beyond the nearest atoms, in every method alike. Against r²SCAN's own forces for a frozen sound wave, on ten dopants, that put the bonds' part of the scattering off by about 10% in the middle of the acoustic band, and by a typical factor of 1.5 (2.7 at worst) at the lowest frequencies tested, either way. Against published calculations of 12 defects, r²SCAN's added resistivity is within 40% for nine. For three shallow dopants it's about two to four times smaller than theirs, which we haven't explained."}, "results": {"r²SCAN": {"mean_conductivity_at_300_K_without_free_carriers_W_per_m_K": {"pure": 18.6, "1e17 per cm³": 18.6, "1e18 per cm³": 18.5, "1e19 per cm³": 17.9, "1e20 per cm³": 14.1, "1e21 per cm³": 7.86}, "defects_per_cm3_that_lower_it_by": {"a tenth": 2.8e+19, "half": 5.6e+20}, "with_1e20_defects_per_cm3": {"fall_at_300_K_percent": 24, "added_thermal_resistivity_at_300_K_m_K_per_kW": 17, "conductivity_at_300_K_with_part_of_the_scattering_W_per_m_K": {"the change of mass alone": 17.5, "the change of the bonds alone": 14.3}, "other_conductivities_W_per_m_K": {"at 200 K": {"pure": 30.1, "with_defects": 20.7}, "at 400 K": {"pure": 13.2, "with_defects": 10.6}, "at 600 K": {"pure": 8.05, "with_defects": 7.0}, "with boundaries that limit free paths to 20 nm, at 300 K": {"pure": 4.23, "with_defects": 3.28}, "with boundaries that limit free paths to 100 nm, at 300 K": {"pure": 8.59, "with_defects": 6.14}, "with boundaries that limit free paths to 1000 nm, at 300 K": {"pure": 14.4, "with_defects": 10.3}}, "below_which_half_of_the_heat_is_carried_by_relaxation_times_at_300_K": {"frequency_THz": {"pure": 1.4}, "free_path_nm": {"pure": 110}}, "mean_scattering_rates_of_phonons_at_300_K_per_ns": {"0.5 THz": {"by_the_defects": 0.029, "by_their_mass_alone": 0.0057, "by_their_bonds_alone": 0.023, "in_the_pure_crystal": 4.4}, "1 THz": {"by_the_defects": 0.57, "by_their_mass_alone": 0.12, "by_their_bonds_alone": 0.45, "in_the_pure_crystal": 9.2}, "1.5 THz": {"by_the_defects": 8.5, "by_their_mass_alone": 0.9, "by_their_bonds_alone": 8.1, "in_the_pure_crystal": 32}, "2 THz": {"by_the_defects": 67, "by_their_mass_alone": 6.0, "by_their_bonds_alone": 65, "in_the_pure_crystal": 72}}}, "lowest_resonance": {"frequency_THz": 2.9}, "the_guest's_neighbours": [{"to": "4 Se", "distance_Å": 2.32, "stretching_constant_eV_per_Å2": 6.7}], "Zn's_neighbours_in_the_pure_crystal": [{"to": "4 Se", "distance_Å": 2.45, "stretching_constant_eV_per_Å2": 3.9}], "principal_stiffnesses_against_moving_that_atom_alone_eV_per_Å2": {"Si": [13.3, 13.3, 13.3], "Zn in the pure crystal": [6.2, 6.2, 6.2]}}, "HSE06": {"mean_conductivity_at_300_K_without_free_carriers_W_per_m_K": {"pure": 17.9, "1e17 per cm³": 17.9, "1e18 per cm³": 17.8, "1e19 per cm³": 17.0, "1e20 per cm³": 13.1, "1e21 per cm³": 7.05}, "defects_per_cm3_that_lower_it_by": {"a tenth": 2.4e+19, "half": 4.5e+20}, "with_1e20_defects_per_cm3": {"fall_at_300_K_percent": 27, "added_thermal_resistivity_at_300_K_m_K_per_kW": 21, "conductivity_at_300_K_with_part_of_the_scattering_W_per_m_K": {"the change of mass alone": 16.7, "the change of the bonds alone": 13.2}, "other_conductivities_W_per_m_K": {"at 200 K": {"pure": 29.0, "with_defects": 19.1}, "at 400 K": {"pure": 12.7, "with_defects": 9.99}, "at 600 K": {"pure": 7.69, "with_defects": 6.58}, "with boundaries that limit free paths to 20 nm, at 300 K": {"pure": 4.2, "with_defects": 3.17}, "with boundaries that limit free paths to 100 nm, at 300 K": {"pure": 8.48, "with_defects": 5.84}, "with boundaries that limit free paths to 1000 nm, at 300 K": {"pure": 14.0, "with_defects": 9.68}}, "below_which_half_of_the_heat_is_carried_by_relaxation_times_at_300_K": {"frequency_THz": {"pure": 1.5}, "free_path_nm": {"pure": 100}}, "mean_scattering_rates_of_phonons_at_300_K_per_ns": {"0.5 THz": {"by_the_defects": 0.034, "by_their_mass_alone": 0.006, "by_their_bonds_alone": 0.028, "in_the_pure_crystal": 4.5}, "1 THz": {"by_the_defects": 0.73, "by_their_mass_alone": 0.12, "by_their_bonds_alone": 0.6, "in_the_pure_crystal": 9.8}, "1.5 THz": {"by_the_defects": 11, "by_their_mass_alone": 0.92, "by_their_bonds_alone": 11, "in_the_pure_crystal": 32}, "2 THz": {"by_the_defects": 75, "by_their_mass_alone": 6.0, "by_their_bonds_alone": 73, "in_the_pure_crystal": 69}}}, "lowest_resonance": {"frequency_THz": 2.9}, "the_guest's_neighbours": [{"to": "4 Se", "distance_Å": 2.32, "stretching_constant_eV_per_Å2": 7.1}], "Zn's_neighbours_in_the_pure_crystal": [{"to": "4 Se", "distance_Å": 2.47, "stretching_constant_eV_per_Å2": 3.8}], "principal_stiffnesses_against_moving_that_atom_alone_eV_per_Å2": {"Si": [14.0, 14.0, 14.0], "Zn in the pure crystal": [6.1, 6.1, 6.1]}}, "PBEsol": {"mean_conductivity_at_300_K_without_free_carriers_W_per_m_K": {"pure": 18.7, "1e17 per cm³": 18.7, "1e18 per cm³": 18.6, "1e19 per cm³": 18.1, "1e20 per cm³": 15.0, "1e21 per cm³": 8.64}, "defects_per_cm3_that_lower_it_by": {"a tenth": 3.9e+19, "half": 7.7e+20}, "with_1e20_defects_per_cm3": {"fall_at_300_K_percent": 20, "added_thermal_resistivity_at_300_K_m_K_per_kW": 13, "conductivity_at_300_K_with_part_of_the_scattering_W_per_m_K": {"the change of mass alone": 17.8, "the change of the bonds alone": 15.2}, "other_conductivities_W_per_m_K": {"at 200 K": {"pure": 30.5, "with_defects": 22.5}, "at 400 K": {"pure": 13.2, "with_defects": 11.2}, "at 600 K": {"pure": 7.96, "with_defects": 7.17}, "with boundaries that limit free paths to 20 nm, at 300 K": {"pure": 3.87, "with_defects": 3.13}, "with boundaries that limit free paths to 100 nm, at 300 K": {"pure": 7.84, "with_defects": 6.01}, "with boundaries that limit free paths to 1000 nm, at 300 K": {"pure": 13.8, "with_defects": 10.6}}, "below_which_half_of_the_heat_is_carried_by_relaxation_times_at_300_K": {"frequency_THz": {"pure": 1.2}, "free_path_nm": {"pure": 190}}, "mean_scattering_rates_of_phonons_at_300_K_per_ns": {"0.5 THz": {"by_the_defects": 0.031, "by_their_mass_alone": 0.0064, "by_their_bonds_alone": 0.024, "in_the_pure_crystal": 3.9}, "1 THz": {"by_the_defects": 0.63, "by_their_mass_alone": 0.13, "by_their_bonds_alone": 0.5, "in_the_pure_crystal": 8.0}, "1.5 THz": {"by_the_defects": 12, "by_their_mass_alone": 1.2, "by_their_bonds_alone": 12, "in_the_pure_crystal": 42}, "2 THz": {"by_the_defects": 65, "by_their_mass_alone": 8.8, "by_their_bonds_alone": 64, "in_the_pure_crystal": 100}}}, "lowest_resonance": {"frequency_THz": 2.8}, "the_guest's_neighbours": [{"to": "4 Se", "distance_Å": 2.33, "stretching_constant_eV_per_Å2": 6.6}], "Zn's_neighbours_in_the_pure_crystal": [{"to": "4 Se", "distance_Å": 2.44, "stretching_constant_eV_per_Å2": 4.1}], "principal_stiffnesses_against_moving_that_atom_alone_eV_per_Å2": {"Si": [12.7, 12.7, 12.7], "Zn in the pure crystal": [6.3, 6.3, 6.3]}}}, "agreement": "At 300 K, 1e20 of these defects per cm³ lower the mean conductivity by 24% in r²SCAN, 27% in HSE06 and 20% in PBEsol. So the methods roughly agree on the added resistivity, whose largest value is 1.56 times the smallest. Beside that of the Zn that it replaces, the guest's mean stiffness is 115% higher in r²SCAN, 130% higher in HSE06 and 101% higher in PBEsol. In every method the change of the bonds alone scatters more than that of mass. The lowest resonance is at 2.9 THz in r²SCAN, 2.9 THz in HSE06 and 2.8 THz in PBEsol.", "structure": {"host": {"cell_in_Å": {"r²SCAN": {"a": 5.667}, "HSE06": {"a": 5.701}, "PBEsol": {"a": 5.64}}, "sites_in_r²SCAN": [["Zn", "4a", 0.0, 0.0, 0.0], ["Se", "4c", 0.25, 0.25, 0.25]], "starting_structure": "a measured one from the Crystallography Open Database"}, "the_guest's_place_in_r²SCAN_as_fractions_of_the_cell": [0.0, 0.0, 0.0], "nearby_atoms_in_r²SCAN_in_Å_from_the_guest_with_x_along_a_and_y_in_the_plane_of_a_and_b": [["Si", 0.0, 0.0, 0.0], ["Se", 1.34, 1.34, 1.34], ["Se", -1.34, -1.34, 1.34], ["Se", -1.34, 1.34, -1.34], ["Se", 1.34, -1.34, -1.34], ["Zn", 2.88, 2.88, -0.09], ["Zn", -2.88, -2.88, -0.08], ["Zn", -2.88, -0.09, -2.88], ["Zn", 0.09, 2.88, -2.88], ["Zn", 2.88, -0.09, 2.88], ["Zn", 0.08, -2.88, 2.88], ["Zn", 2.88, -2.88, 0.09], ["Zn", -0.09, -2.88, -2.88], ["Zn", 2.88, 0.08, -2.88], ["Zn", -2.88, 2.88, 0.09], ["Zn", -2.88, 0.08, 2.88], ["Zn", -0.09, 2.88, 2.88]]}, "notes": {"on all the methods": ["These values are for this defect alone, spread at random, with no clusters or precipitates. The higher concentrations may be far more than the crystal can dissolve.", "A charged defect comes with free carriers or with other defects that balance its charge, and their own scattering is left out, as is any heat that carriers conduct. For a shallow dopant, the free carriers can scatter more than the dopant does.", "The charge's pull on the ions is included only within the supercell. In 16 tests in r²SCAN, carrying it on to 11 Å by Coulomb's law typically raised the added resistivity by about 10% (from −4 to +21%), so it's probably a little low here, unless other charges screen that pull. The rates at the lowest frequencies typically rose by half, and at most nearly threefold, while some others fell. In 56 more tests it moved the lowest resonance by over 10% in about a tenth, and at most by a factor of two.", "Spin–orbit coupling is left out.", "In r²SCAN, the added resistivity at 1e20 per cm³ changes by 1.8% without the finest mesh of wavevectors, by relaxation times, and by 10% if the second neighbours' own force constants come from the strain alone.", "The pure crystal's own force constants and scattering rates were calculated once beforehand, in 722 core-hours, which the runs below leave out.", "VASP prints its BRMIX warning once in a charged cell's first, rough run, since that starts from neutral atoms' density. That one is harmless."]}, "run_times": ["r²SCAN relaxation in VASP, 4 runs (64 to 216 atoms): 539 to 6,927 s each on 32 vCPUs (AMD EPYC, Intel Xeon).", "r²SCAN relaxation in VASP (64 atoms): 168 s on 16 vCPUs (Intel Xeon).", "r²SCAN force constants in VASP, 2 runs (64 atoms): 1,475 to 2,423 s each on 16 vCPUs (AMD EPYC).", "the change in the force constants, and the supercell's stability, 8 runs: 2 to 3 s each on 4 vCPUs (AMD EPYC, Intel Xeon).", "r²SCAN force constants in VASP, 2 runs (216 atoms): 7,304 to 8,359 s each on 32 vCPUs (AMD EPYC).", "the T-matrix, and the Boltzmann equation in phono3py, 3 runs: 297 to 334 s each on 16 vCPUs (AMD EPYC, Intel Xeon).", "the scattering's phase shifts, for any resonances, 3 runs: 71 to 93 s each on 16 vCPUs (AMD EPYC).", "HSE06 relaxation in VASP (64 atoms): 1,041 s on 32 vCPUs (AMD EPYC).", "HSE06 force constants in VASP, 2 runs (64 atoms): 1,312 to 1,458 s each on 32 vCPUs (AMD EPYC, Intel Xeon).", "PBEsol relaxation in VASP (64 atoms): 190 s on 16 vCPUs (Intel Xeon).", "PBEsol force constants in VASP (64 atoms): 602 s on 16 vCPUs (AMD EPYC)."]}